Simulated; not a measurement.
{"material": "Two layers of H-MoTe₂, parallel, at +2% biaxial strain", "series": ["Two layers of H-MoTe₂, parallel: the biaxial strain changes"], "method": "Plane-wave PAW DFT in VASP, with static nuclei and a dipole correction, for a free-standing stack. It's relaxed in r²SCAN+rVV10 at 380 eV and 12×12 k-points, and again in each of rev-vdW-DF2, optB86b-vdW and LDA, on that method's own lattice. The lattice is the lone layer's, with the stated strain (positive is tensile). HSE06-D3(BJ) gives single points on the r²SCAN+rVV10 structures, at 350 eV and 9×9 k-points. Levels are generalised Kohn–Sham ones, on the mesh and the lines of symmetry, or for HSE06 on its mesh and at the main method's edges and valleys. Spin–orbit coupling is left out unless it's named, and starts with spin were tried in r²SCAN+rVV10. Each layer's type of structure is assumed, and it may never have been made in that form. The whole upper layer is shifted along the cell's long diagonal, and at each shift only its mean place in the plane is held. Each stacking keeps its symmetry, which in the hollows is threefold. Barriers and stresses are read from a Fourier series through those energies and slopes. Real bilayers switch by moving their walls, so the barrier gives no coercive field. The FFT grids are set by hand, so that compared runs share them, and VASP warns wherever one is under its accurate size.", "definitions": "In the eclipsed stacking the facing anions lie over each other, and the hollow ones are a third and two thirds of the cell's long diagonal from it. A stacking's letters are its planes' sites from the bottom, with capitals for the anions and a space between layers. Two layers are parallel if the sites run the same way from the first plane of each to its second. The binding energy is against the layers alone on the same lattice, per area of one interface, and a spacing is between the facing planes of atoms. The potential's step is the electrostatic potential in the vacuum above less that below, and so is positive where the dipole points up. An electron's vacuum level is that much higher below than above. The polarisation is the dipole per area, which is ε₀ times the step. The moved electrons are those that cross the middle of a gap as the layers are put together.", "known_errors": ["Against measurements, r²SCAN+rVV10's mean absolute error, as a share of their mean, is 16% for the steps of BN's and four dichalcogenides' parallel stacks of 2 to 6 layers (chiefly Wang et al., arXiv:2108.07659, and Cao et al., arXiv:2407.20303; 14 values, mostly too low; 18% in changes between like cases, with 13 of 16 the right way; mark met); 2.8% for a BN bilayer's steps up to 1.7 GPa (arXiv:2609.30491; 5 values, mostly too high; 13% in changes between like cases, with 10 of 10 the right way; mark met); 6% for the splittings at K between the layers of WSe₂ (2 values; 36% in changes between like cases, with 1 of 1 the right way; mark met); 7% for bilayers' shear modes (10 values, mostly too low; 29% in changes between like cases, with 4 of 4 the right way; mark met); 6% for their breathing modes (7 values, mostly too low; 48% in changes between like cases, with 5 of 5 the right way; mark met); 51% for a shear wall's width in WS₂ (Weston et al., arXiv:1911.12664, who don't define it; 1 value, too high; mark missed); 0.3% for hexagonal layers' lattice constants, against their bulk crystals' (11 values, mostly too high; 2.2% in changes between like cases, with 53 of 53 the right way; mark met); 1.6% for the distances between layers' middles, against their bulk crystals' (13 values, mostly too high; 3.4% in changes between like cases, with 67 of 67 the right way; mark met). The marks are our own, and were set beforehand.", "Barriers and binding energies weren't checked against measurements. In an early sample of these bilayers, the bridge's energy differs from the RPA's by 6% (40 cases, and 30% at worst) in r²SCAN+rVV10, and by 77% (40 cases, mostly above, and 124% at worst) in HSE06-D3(BJ). Neither the RPA nor HSE06-D3(BJ) has its own spacings, on which that energy depends steeply.", "The LDA has no long-range dispersion. Its binding energies in an early sample of bilayers differ from r²SCAN+rVV10's by 34% (144 cases, mostly below, and 50% at worst).", "In an early sample, Quantum ESPRESSO differs from VASP by 7% (47 cases, mostly below, and at worst −9.9 against +1.9 mV) in the step, and 11% (56 cases, mostly below, and 18% at worst) in the bridge's energy. Each such percentage is the sum of the differences' sizes over the sum of the values'. A later case can differ by more than the sample's worst.", "A Janus layer's own step differs between the codes through Quantum ESPRESSO's potentials, which were made for PBE. In one MoSSe layer its step is 11% under VASP's with PseudoDojo's and 5% over with SG15's, while harder potentials move VASP's by under 2%.", "Band edges and gaps weren't checked against measurements. These methods' gaps, HSE06's included, are usually under a free layer's quasiparticle gap."], "layers_from_the_bottom": [{"layer": "H-MoTe₂", "structure": "trigonal prismatic (H)", "r²SCAN+rVV10": {"own_lattice_constant_A": 3.536, "strain_percent": 2.0, "size_of_its_own_step_V": 0.0}}], "symmetry": "The two hollow stackings are each other's mirror images, with the same energy and opposite dipoles. So only the first is listed, and the bridge and the eclipsed stacking have no vertical dipole.", "lattice_constant_A": {"r²SCAN+rVV10": 3.607, "rev-vdW-DF2": 3.593, "optB86b-vdW": 3.589, "LDA": 3.534}, "binding_energy_in_the_lower_hollow_meV_per_A2": {"r²SCAN+rVV10": 20.73, "LDA": 14.28}, "stackings": {"first hollow": {"sites": "AbA BcB", "spacing_A": {"r²SCAN+rVV10": 3.521, "rev-vdW-DF2": 3.384, "optB86b-vdW": 3.389, "LDA": 3.265}, "potential's_step_mV": {"r²SCAN+rVV10": -61.1, "rev-vdW-DF2": -68.6, "optB86b-vdW": -67.3, "LDA": -82.8, "HSE06-D3(BJ)": -60.6}, "upward_force_left_on_the_upper_layer_eV_per_A_per_cell": {"HSE06-D3(BJ)": -0.201}, "electrons_moved_up_1e12_per_cm2": {"r²SCAN+rVV10": [1.88]}, "rise_of_the_mean_potential_at_the_atoms_between_the_layers_mV": {"r²SCAN+rVV10": -58.8, "rev-vdW-DF2": -65.5, "rev-vdW-DF2 with spin–orbit coupling": -66.0, "optB86b-vdW": -64.1, "LDA": -78.5, "HSE06": -58.8}, "shear_mode_of_rigid_layers_per_cm": {"r²SCAN+rVV10": 15.0, "optB86b-vdW": 16.8, "LDA": 19.1}, "breathing_mode_of_rigid_layers_per_cm": {"r²SCAN+rVV10": 23.5, "rev-vdW-DF2": 25.1, "optB86b-vdW": 24.9, "LDA": 26.3}, "gap_eV": {"r²SCAN+rVV10": 0.768, "rev-vdW-DF2": 0.687, "rev-vdW-DF2 with spin–orbit coupling": 0.666, "optB86b-vdW": 0.712, "LDA": 0.682, "HSE06": 1.095}, "valence_and_conduction_edges_against_the_vacuum_above_eV": {"r²SCAN+rVV10": [-4.978, -4.21], "rev-vdW-DF2": [-4.947, -4.26], "rev-vdW-DF2 with spin–orbit coupling": [-4.924, -4.257], "optB86b-vdW": [-4.913, -4.2], "LDA": [-4.912, -4.231], "HSE06": [-5.131, -4.036]}, "their_places": {"r²SCAN+rVV10": ["Γ, with 46% and 54% on the layers from the bottom", "K, with 100% and 0% on the layers from the bottom"], "rev-vdW-DF2 with spin–orbit coupling": ["Γ, with 46% and 54% on the layers from the bottom", "K, with 100% and 0% on the layers from the bottom"], "HSE06": ["Γ, with 47% and 53% on the layers from the bottom", "K, with 100% and 0% on the layers from the bottom"]}, "splitting_of_the_top_two_filled_levels_at_K_meV": {"r²SCAN+rVV10": 68.0, "rev-vdW-DF2": 79.0, "rev-vdW-DF2 with spin–orbit coupling": 82.0, "optB86b-vdW": 77.0, "LDA": 99.0, "HSE06": 69.0}}, "bridge": {"sites": "midway between the hollows", "energy_over_the_first_hollow_meV_per_cell": {"r²SCAN+rVV10": 20.56, "LDA": 30.13, "HSE06-D3(BJ)": 45.27}, "spacing_A": {"r²SCAN+rVV10": 3.663, "LDA": 3.455}, "upward_force_left_on_the_upper_layer_eV_per_A_per_cell": {"HSE06-D3(BJ)": -0.179}}, "eclipsed": {"sites": "AbA AbA", "energy_over_the_first_hollow_meV_per_cell": {"r²SCAN+rVV10": 90.42, "LDA": 100.52, "HSE06-D3(BJ)": 192.33}, "spacing_A": {"r²SCAN+rVV10": 4.267, "rev-vdW-DF2": 4.169, "optB86b-vdW": 4.169, "LDA": 4.19}, "upward_force_left_on_the_upper_layer_eV_per_A_per_cell": {"HSE06-D3(BJ)": -0.127}}}, "sliding_between_the_hollows": {"change_in_the_step_from_the_first_to_the_second_mV": {"r²SCAN+rVV10": 122.3, "rev-vdW-DF2": 137.1, "optB86b-vdW": 134.6, "LDA": 165.7, "HSE06-D3(BJ)": 121.2}, "half_the_change_in_polarisation_pC_per_m": {"r²SCAN+rVV10": 0.541, "rev-vdW-DF2": 0.607, "optB86b-vdW": 0.596, "LDA": 0.733, "HSE06-D3(BJ)": 0.537}, "methods_agree_on_that_change's_sign": "yes", "barrier_from_the_lower_hollow_meV_per_cell": {"r²SCAN+rVV10": 20.56, "LDA": 30.13}, "barrier_from_the_lower_hollow_meV_per_A2": {"r²SCAN+rVV10": 1.824, "LDA": 2.786}, "largest_shear_stress_out_of_the_lower_hollow_MPa": {"r²SCAN+rVV10": 446.0, "LDA": 700.0}}, "lone_wall_between_opposite_domains": {"model": "These are worked out from each method's sliding curve and the layer's stiffness, by the continuum Frenkel–Kontorova model of two flat sheets that share the strain, and not from a cell with a wall in it. A shear wall runs along the slip, and a tensile one across it. The width is the slip over its steepest gradient.", "layer's_C11_and_C12_N_per_m": {"r²SCAN+rVV10": [78.7, 19.2], "rev-vdW-DF2": [75.8, 17.9], "optB86b-vdW": [76.5, 18.0], "LDA": [82.3, 18.5]}, "shear_wall's_energy_eV_per_nm": {"r²SCAN+rVV10": 0.812, "optB86b-vdW": 0.886, "LDA": 1.027}, "shear_wall's_width_nm": {"r²SCAN+rVV10": 3.32, "optB86b-vdW": 2.98, "LDA": 2.73}, "tensile_wall's_energy_eV_per_nm": {"r²SCAN+rVV10": 1.32, "optB86b-vdW": 1.432, "LDA": 1.65}, "tensile_wall's_width_nm": {"r²SCAN+rVV10": 5.4, "optB86b-vdW": 4.81, "LDA": 4.38}}, "r²SCAN+rVV10_along_the_long_diagonal": {"shift_from_the_eclipsed_stacking_A": [0.0, 1.041, 2.082, 2.603, 3.124], "energy_meV_per_cell": [90.42, 58.53, 0.0, 11.81, 20.56], "spacing_A": [4.267, 3.966, 3.521, 3.593, 3.663], "potential's_step_mV": [0.0, -9.8, -61.1, -39.4, 0.0]}, "r²SCAN+rVV10_structure_in_the_first_hollow": {"cell_A": [[3.1237, -1.8035, 0.0], [3.1237, 1.8035, 0.0], [0.0, 0.0, 25.0]], "fractional_positions": {"Te": "0.0000 0.0000 0.2877; 0.0000 0.0000 0.4296; 0.3333 0.3333 0.5704; 0.3333 0.3333 0.7123", "Mo": "0.3333 0.3333 0.3586; 0.6667 0.6667 0.6413"}}, "run_times": ["r²SCAN+rVV10 relaxation in VASP, 8 runs (3 to 6 atoms): 48 to 338 s each on 8 vCPUs (AMD EPYC, Intel Xeon).", "r²SCAN+rVV10 relaxation in VASP, 4 runs (6 atoms): 231 to 411 s each on 16 vCPUs (AMD EPYC, Intel Xeon).", "r²SCAN+rVV10 single point and bands in VASP (6 atoms): 130 s on 16 vCPUs (AMD EPYC).", "r²SCAN+rVV10 single points in VASP (6 atoms): 647 s on 8 vCPUs (AMD EPYC).", "rev-vdW-DF2 relaxation in VASP, 10 runs (3 to 6 atoms): 26 to 272 s each on 8 vCPUs (AMD EPYC, Intel Xeon).", "rev-vdW-DF2 single point and bands in VASP (6 atoms): 99 s on 8 vCPUs (AMD EPYC).", "rev-vdW-DF2 single point and bands with spin–orbit coupling in VASP (6 atoms): 368 s on 16 vCPUs (AMD EPYC).", "rev-vdW-DF2 single points in VASP (6 atoms): 250 s on 8 vCPUs (AMD EPYC).", "optB86b-vdW relaxation in VASP, 10 runs (3 to 6 atoms): 29 to 469 s each on 8 vCPUs (AMD EPYC, Intel Xeon).", "optB86b-vdW single point and bands in VASP (6 atoms): 111 s on 8 vCPUs (AMD EPYC).", "optB86b-vdW single points in VASP (6 atoms): 191 s on 8 vCPUs (AMD EPYC).", "LDA relaxation in VASP, 10 runs (3 to 6 atoms): 16 to 299 s each on 8 vCPUs (AMD EPYC, Intel Xeon).", "LDA single point and bands in VASP (6 atoms): 114 s on 8 vCPUs (AMD EPYC).", "LDA single points in VASP (6 atoms): 238 s on 8 vCPUs (AMD EPYC).", "HSE06-D3(BJ) single point in VASP, 3 runs (6 atoms): 1,112 to 5,191 s each on 32 vCPUs (AMD EPYC, Intel Xeon).", "r²SCAN+rVV10 single points with spin in VASP (6 atoms): 326 s on 8 vCPUs (AMD EPYC).", "r²SCAN+rVV10 single points of the layers, together and alone, in VASP (6 atoms): 189 s on 8 vCPUs (AMD EPYC)."]}